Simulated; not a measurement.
{"property": "migration barrier of a dopant or an impurity", "host": "WS2", "host_structure": "bulk 2H", "guest": "Ru", "defect": "interstitial Ru", "charge": 0, "unpaired_electrons": 2, "choice_of_charge": "A rough first look in r²SCAN tried the charges +4, +3, +2, +1 and 0, and set aside +4 and +3, for which it had no lowest form that held its carriers. This one was taken as the lowest of the rest over part of the gap. It needn't be the stable one at a given Fermi level.", "definition": "The highest point of the lowest path that was found on which the guest can travel without end in at least one direction, counted from the defect's lowest form (a form is a relaxed local minimum), at a fixed charge and spin. As for diffusion in equilibrium, the path needn't pass through that form, though a guest that starts there has to get out of it first. The guest may take a host atom's site while that atom stays beside it (within 3.3 Å for the lowest form, unless the path has a lower one, and about 4.7 Å on the way, or 0.3 Å more in the larger cell). It leaves out the energy to form the defect, and any trapping at others.", "method": "Plane-wave PAW DFT in our DFT code, on the host's measured lattice (Schutte et al., 1987, doi:10.1016/0022-4596(87)90057-0), with the supercell fixed and all atoms free, but for one far atom in each layer, whose two coordinates along the layer were fixed to keep the layers in register. Forms were relaxed from many starts and joined by climbing-image elastic bands, in r²SCAN at 420 eV, in 72 sites with one mean-value k-point. The search then went on from its low forms and hops in 192 sites with one mean-value k-point. In all it took 159 relaxations and 95 bands in r²SCAN. r²SCAN's barrier is from single points on the deciding structures, at 520 eV with 2×2×2 k-points. HSE06's adds to each of those the change from r²SCAN to HSE06 in the 72-site cell, where both relaxed the forms and the bands. HSE06 had no search of its own. The number of unpaired electrons was held, and a path on which it changes could be lower. There is no zero-point, thermal, spin–orbit or added dispersion term.", "known_errors": "Against measured barriers of interstitials, r²SCAN missed 13 in covalent semiconductors, mostly silicon, by 0.11 eV on average (at worst 0.75 too low); 5 of H, Li and He in TiO₂, SnO₂ and In₂O₃ by 0.42 eV on average (at worst 1.15 too low); and 10 loosely measured ones, most in nitrides, by 0.43 eV on average (at worst 1.15 too low). HSE06 did about as well. None was of a halogen or in HfO₂, ZrO₂ or Al₂O₃, and a measured barrier can include trapping or be along a harder direction. The search can miss a lower form or path. A second one, with other random starts and twice the effort, moved 3 of 97 barriers by over 0.1 eV. VASP, on the same structures, came within 0.02 eV of 18 r²SCAN barriers of closed-shell defects in hosts with a gap, on average, and 0.11 at worst.", "migration_barrier_eV": {"r2SCAN": 0.87, "HSE06": 0.87}, "r2SCAN_barrier_is_for_travel": "within the (0 0 1) plane", "directions": {"about": "These are r²SCAN's as relaxed, and those by extent count from form A. Directions and planes are in the conventional cell, and stand for their equivalents, which together may span more dimensions than one path does. All but the lowest had a lighter search, and so are upper bounds.", "r2SCAN_barriers_by_extent_of_travel_eV": {"within the (0 0 1) plane": 0.86}}, "path": {"about": "Structures and energies here are r²SCAN's as relaxed, before the final single points, and energies count from form A. A letter stands for all of a form's copies by symmetry, and a hop may be taken either way. Up to five of the lowest forms are listed, with those on the path. Other atoms than those named may lie well off their sites.", "forms": {"A": {"r2SCAN_energy_eV": 0.0, "is": "Ru between the sites. Nearest to the guest are 4 S at 2.18 to 2.26 Å."}, "B": {"r2SCAN_energy_eV": 0.3, "is": "Ru between the sites. Nearest to the guest are 6 S at 2.40 to 2.41 Å."}, "C": {"r2SCAN_energy_eV": 4.24, "is": "Ru 0.6 Å from a site of S, with a displaced S atom 2.0 Å from it. Nearest to the guest are 1 S at 2.00 Å and 3 W at 2.41 Å."}, "D": {"r2SCAN_energy_eV": 5.38, "is": "Ru between the sites, with a displaced W atom 2.2 Å from it. Nearest to the guest are 1 W at 2.20 Å, 4 S at 2.28 to 2.45 Å and 2 W at 2.49 to 2.56 Å."}}, "hops": [{"hop": 1, "between": ["A", "B"], "largest_moves": "Ru by 1.8 Å", "r2SCAN_energies_along_it_eV": [0.0, 0.21, 0.86, 0.48, 0.3], "is_the_highest": true, "its_moments_or_occupations_change_on_the_way": true}], "a_sequence_of_hops_that_repeats": [1, 1], "at_the_highest_saddle": "Nearest to the guest are 3 S at 2.20 to 2.21 Å."}, "other_spins_with_energies_over_this_lowest_form": [{"unpaired_electrons": 0, "is_a_closed_shell": true, "lowest_form_eV": {"r2SCAN": 0.01, "HSE06": 0.1}, "top_of_its_path_eV": {"r2SCAN": 1.3, "HSE06": 1.37}}], "r2SCAN_as_relaxed_by_sites_in_the_supercell_eV": {"72": 0.86, "192": 0.86, "72, for the larger cell's form and saddle": 0.86}, "structures": {"about": "The cells are the host's measured ones. The atoms are those within 4.5 Å of the guest, in Å from it, as r²SCAN relaxed them. The saddle needn't lie beside the lowest form.", "space_group": "P6_3/mmc (194)", "conventional_cell_ang": [[3.153, 0.0, 0.0], [-1.577, 2.731, 0.0], [0.0, 0.0, 12.323]], "supercell_ang": [[12.612, 0.0, 0.0], [-6.306, 10.922, 0.0], [0.0, 0.0, 24.646]], "lowest_form": ["Ru 0.00 0.00 0.00", "S -0.11 0.12 2.17", "S 1.66 -0.88 -1.17", "S -1.71 -0.83 -1.18", "S -0.07 1.94 -1.16", "W -0.06 0.08 -2.76", "S 1.49 -2.60 2.03", "S 3.04 0.09 2.03", "S -1.66 -2.60 2.03", "S -0.05 -3.54 -1.16", "S 1.48 2.82 2.03", "S -3.22 0.09 2.03", "S 3.10 1.90 -1.16", "S -1.64 2.82 2.03", "S -3.22 1.91 -1.16", "W 1.51 -0.82 3.65", "W -1.69 -0.82 3.65", "W 1.54 -2.66 -2.74", "W -0.09 1.96 3.65", "W -1.64 -2.65 -2.72", "W 3.12 0.09 -2.76", "W 1.53 2.82 -2.72", "W -3.24 0.10 -2.74", "W -1.66 2.82 -2.73"], "highest_saddle": ["Ru 0.00 0.00 0.00", "S 1.75 0.04 1.33", "S -1.75 0.04 1.34", "S 0.00 1.01 -1.97", "S 0.00 -2.64 1.31", "S 1.56 -1.71 -1.87", "S -1.56 -1.71 -1.87", "W 0.00 0.94 2.84", "S 0.00 2.78 1.27", "W 1.61 -1.76 2.89", "W -1.61 -1.76 2.89", "S 3.13 0.99 -1.86", "S -3.14 0.99 -1.86", "W 1.59 0.09 -3.48", "W -1.60 0.09 -3.48", "W 0.00 -2.64 -3.43", "S 3.17 -2.67 1.30", "S -3.17 -2.67 1.30", "S 3.17 2.80 1.31", "S -3.18 2.80 1.31", "W 3.20 1.00 2.91", "W -3.21 1.00 2.91", "S 1.57 3.72 -1.85", "S -1.58 3.72 -1.85", "W 0.00 2.85 -3.45"]}, "warnings_in_any_run_including_those_set_aside": {"cutoff_below_recommended": "The cutoff of 420 eV is below the recommended 500 eV.", "changed_orbitals": "An atom's p, d or f electrons moved to other orbitals or atoms between two SCF runs.", "neb_electronic_states": "The barrier may be based on energies from two different electronic states.", "neb_end_point": "The first end point has a residual force of 0.177 eV/Å, so the barrier from this end point is underestimated.", "barrier_in_doubt": "The path is highest at an end point, so it has no barrier, to the accuracy of force_tolerance.", "changed_spin": "The magnetic moment of an atom or the cell changed by 0.1 Bohr magnetons between two SCF runs.", "lost_moment": "An atom or the cell lost its initial magnetic moment.", "gap_may_close": "At the last end point: The band gap may be spurious or overestimated because this calculation uses exact exchange with too few k-points."}, "run_times": ["a first look at one charge, with several r²SCAN relaxations side by side, in our DFT code (73 atoms): 480 s on 16 vCPUs (AMD EPYC).", "a stretch of the search, which is many r²SCAN relaxations and elastic bands, in our DFT code, 5 runs (73 to 193 atoms): 4,614 to 7,563 s each on 16 vCPUs (AMD EPYC).", "r²SCAN single point, in our DFT code, 6 runs (73 atoms): 12 to 49 s each on 16 vCPUs (AMD EPYC).", "r²SCAN single point, at the higher cutoff and on the finer mesh, in our DFT code, 5 runs (193 atoms): 224 to 682 s each on 16 vCPUs (AMD EPYC).", "relaxations in r²SCAN and then in HSE06, in our DFT code, 2 runs (73 atoms): 122 to 346 s each on 16 vCPUs (AMD EPYC).", "elastic bands in r²SCAN and then in HSE06, with their ends' relaxations, in our DFT code, 3 runs (73 atoms): 676 to 1,527 s each on 16 vCPUs (AMD EPYC).", "HSE06 single point, in our DFT code, 2 runs (73 atoms): 73 to 177 s each on 16 vCPUs (AMD EPYC).", "r²SCAN single points that test a closed shell against spin-polarised states, in our DFT code (193 atoms): 1,116 s on 16 vCPUs (AMD EPYC).", "r²SCAN and HSE06 single points that test a closed shell against spin-polarised states, in our DFT code, 2 runs (73 atoms): 634 to 906 s each on 16 vCPUs (AMD EPYC).", "a stretch of the search, which is many r²SCAN relaxations and elastic bands, in our DFT code (193 atoms): 3,740 s on 32 vCPUs (AMD EPYC)."]}